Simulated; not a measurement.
{"formula": "SeO2", "space_group": "P4_2/mbc", "property": "relaxed structure and ground state", "method": {"name": "r²SCAN", "program": "VASP 6.6.1", "in_general": "The crystal is relaxed with density functional theory in VASP, a plane-wave PAW code, using r²SCAN, a meta-GGA functional, with spin. DFT starts from a learned potential's guess (PET-MAD or PET-OMat) where that lies near the starting structure, and from the starting structure too where the guess goes far. A few collinear magnetic orders are tried wherever a moment survives, and the relaxation keeps the starting symmetry unless such an order lowers it. All this is at 0 K, for perfectly ordered crystals, without zero-point energy, spin–orbit coupling, a Hubbard U or long-range dispersion forces. VASP gives the energies, forces and stresses, and our own optimiser moves the atoms and the cell, with the stress corrected for the finite cutoff."}, "values": {"volume_Å3_per_atom": 15.12, "density_g_per_cm3": 4.06, "formation_energy_eV_per_atom": -0.71, "cohesive_energy_eV_per_atom": 3.42, "band_gap_eV": 4.01, "least_direct_gap_eV": 4.33, "magnetic_order": "none"}, "structure": {"cell": {"a": 8.441, "c": 5.092}, "sites": [["Se", "8h", 0.1366, 0.2069, 0], ["O", "8g", 0.3587, 0.8587, 0.25], ["O", "8h", 0.054, 0.8253, 0]], "relaxed_in": "r²SCAN", "starting_structure": "a measured one from the Crystallography Open Database", "before_relaxation": {"space_group": "P4_2/mbc", "cell": {"a": 8.362, "c": 5.061}, "sites": [["Se", "8h", 0.1337, 0.2102, 0], ["O", "8g", 0.362, 0.862, 0.25], ["O", "8h", 0.0571, 0.8249, 0]]}}, "measured": ["Measured at 286 K: a = 8.362 Å and c = 5.061 Å (Ståhl et al., Zeitschrift für Kristallographie 202, 99, 1992; COD 9008418). The relaxed volume is 2.5% larger. In the measured cell, the relaxed fractional coordinates put every atom within 0.04 Å of its measured place."], "notes_on_the_results": {"notes": ["Relaxed SeO₂: space group P4_2/mbc, 24 atoms in the primitive cell, 15.12 Å³ per atom, 4.06 g/cm³", "Neighbours: Se has 3 O (1 at 1.63 and 2 at 1.81 Å) [SeO₃ trigonal pyramid]. O1 has 2 Se at 1.81 Å (122° apart). O2 has 1 Se at 1.63 Å.", "The strongest bonds, judged by their lengths, form chains, and the shortest contact between those is Se–O at 2.80 Å.", "Formation energy: −0.710 eV per atom, from trigonal Se (space group P3_121) and O₂ molecules.", "Cohesive energy: 3.42 eV per atom, from free atoms. The elements' own are Se 2.53, O 2.81. These all leave out spin–orbit coupling, which usually lowers a free atom's energy more than a bound one's, and so would probably lower the crystal's cohesive energy by up to about 0.04 eV per atom.", "Magnetism: no moments survive from a start with parallel spins.", "Band gap (r²SCAN): 4.01 eV, indirect, from Z to M. The least direct gap is 4.33 eV, at Z."]}, "run_times": {"this_calculation": ["VASP, r²SCAN single point (24 atoms, 16 k-points, spin-polarised, light settings): 7.9 min on 4 vCPUs (AMD EPYC).", "The learned potential PET-OMat, finite-difference Hessian to precondition DFT's relaxation, 2 runs (24 atoms): 10 to 11 s each on 4 vCPUs (AMD EPYC).", "VASP, r²SCAN relaxation, 2 runs (24 atoms): 4.8 min (16 k-points, 4 steps) and 5.2 min (54 k-points, 3 steps) on 16 vCPUs (AMD EPYC).", "VASP, r²SCAN single point with band energies (24 atoms, 24 k-points, bands at 54 k-points): 20 min on 4 vCPUs (AMD EPYC).", "Together these used 4.5 vCPU-hours."]}}